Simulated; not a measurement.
{"formula": "LaAsO4", "space_group": "I4_1/a", "property": "dielectric response", "method": {"name": "r²SCAN perturbation theory, at 0 K", "program": "dft", "known_error": "In our tests against measurements, in r²SCAN, electronic permittivities of main-group and closed-shell compounds were typically 4% too high (65 crystals), and static ones under 20 were 4% off (85, mostly measured at room temperature)."}, "notes": ["The indices and the reflectance, at normal incidence, hold well below the gap and above the vibrations, and the polarisability is by Clausius and Mossotti's relation. A single permittivity is a mean over directions, and the single index and the reflectance follow from the mean electronic permittivity. The principal indices are listed lowest first, and the birefringence is their spread.", "Tensors have x along a and y in the plane of a and b, and a Born tensor is that of the atom at its site's listed position, with a row for each direction of the field.", "The listed frequencies are harmonic, at Γ and transverse, with each degenerate set given once. Stability away from Γ wasn't calculated.", "The remaining notes are on the crystal's structure and ground state.", "A real form can lie above another if it is made at high pressure or temperature. DFT can also misrank two forms, as r²SCAN puts rutile above anatase, and hcp Co above bcc.", "The gap in r²SCAN is typically 20 to 30% too narrow, by our tests."], "caution": "The crystal's structure or ground state is in some doubt; see the notes after the results.", "values": {"static_permittivity": 14.5, "electronic_permittivity": 3.73, "ionic_permittivity": 10.8, "refractive_index": 1.93, "principal_refractive_indices": [1.921, 1.936, 1.936], "birefringence": 0.016, "reflectance_below_the_gap": 0.101, "electronic_polarisability_Å3_per_formula_unit": 9.1, "static_permittivity_tensor": [[15.5, 0, 0], [0, 15.5, 0], [0, 0, 12.6]], "electronic_permittivity_tensor": [[3.75, 0, 0], [0, 3.75, 0], [0, 0, 3.69]], "born_charges_e": [{"site": "La", "mean": 4.37, "tensor": [[4.33, -0.04, 0], [0.04, 4.33, 0], [0, 0, 4.44]]}, {"site": "As", "mean": 3.93, "tensor": [[4.07, 0.08, 0], [-0.08, 4.07, 0], [0, 0, 3.63]]}, {"site": "O", "mean": -2.07, "tensor": [[-1.91, 0.55, 0.02], [0.56, -2.29, 0.59], [-0.02, 0.62, -2.02]]}], "infrared_active_frequencies_cm-1": [135, 162, 221, 311, 378, 441, 761, 775], "permittivity_that_each_adds": [5.12, 1.94, 1.16, 0.5, 0.91, 0.29, 0.24, 0.62], "other_optical_frequencies_cm-1": [112, 128, 166, 197, 208, 270, 270, 335, 362, 420, 449, 453, 778, 779, 821, 830], "highest_polar_longitudinal_frequency_cm-1": 882}, "structure": {"origin_choice": 2, "cell": {"a": 5.189, "c": 11.881}, "sites": [["La", "4a", 0, 0.25, 0.125], ["As", "4b", 0, 0.25, 0.625], ["O", "16f", 0.129, 0.0061, 0.7014]], "relaxed_in": "r²SCAN", "starting_structure": "a calculated one from the Materials Project"}, "ground_state": {"method": "r²SCAN", "program": "dft", "energy_above_hull_meV_per_atom": 8, "magnetic_order": "none"}, "notes_on_the_results": {"notes": ["Of the 10.8 that the ions add to the mean permittivity, 5.12 comes from the vibration at 135 cm⁻¹ (kinetic energy 65% O and 28% La), 1.94 from that at 162 cm⁻¹ (50% La, 29% As and 21% O) and 1.16 from that at 221 cm⁻¹ (63% O, 21% La and 16% As). The polar vibrations' mean frequency, weighted by what each adds and taken over inverse squares, is 165 cm⁻¹.", "The lowest optical vibration's kinetic energy is 83% La, and the highest one's 100% O.", "The structure's symmetry forbids piezoelectricity.", "The remaining notes are on the crystal's structure and ground state.", "The crystal lies 8 meV per atom above another structure of this formula, one from the Materials Project in space group P2_1/c."]}, "run_times": {"this_property": ["r²SCAN DFPT Γ-point phonons, permittivity and Born charges with their ground state (12 atoms, 75 k-points, 75-point k-mesh for the density and further k-points of its own for the field's response): 13 s on 16 vCPUs (AMD EPYC)."]}}